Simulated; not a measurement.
{"series": "Permittivity and gap: anatase TiO₂ with 1 Sr for Ti in 8 formula units, made neutral, in the lowest arrangement found, stress-free", "what_changes": "what makes it neutral", "about": "These values are gathered from the members' own records, and the series may have further members that aren't given here. A pair of members is compared in the methods that have both. The methods disagree on it if two put it in opposite orders, each by more than any stated margin, and it's otherwise too close to tell if one is within that margin. Signs are counted likewise. A percentage is null where the mean size is within the margin. Agreement between methods doesn't show that they're right.", "quantities": [{"quantity": "1000 over the mean static permittivity", "methods_and_checks": ["DFT in VASP at 0 K, in small ordered cells, from structures that the learned potential PET-MAD proposed. Each functional has its own relaxations. A ferroelectric cell's permittivity is that of one frozen domain. So a dopant or strain that makes it more polar can lower it here, and yet raise it at room temperature, by bringing the Curie point nearer. No such permittivity has a check against measurements. Of the checks against measurements that bear on such cells, r²SCAN+rVV10 passed 1 and missed 3, as the members' records say. It missed the check of changes with doping and alloying. A doped cell is one arrangement in one shape of cell, either of which can decide the sign of a change."], "members": [{"member": "1 O vacancy", "note": "By formal charges, its ions' shifts give a polarisation in µC/cm² of 30.8 in r²SCAN+rVV10, 31.7 in PBEsol and 33.2 in the LDA. Its own record lists a doubt.", "r²SCAN+rVV10": 43.7, "PBEsol": 42.8, "LDA": 43.6}, {"member": "2 F for O", "r²SCAN+rVV10": 26.6, "PBEsol": 25.0, "LDA": 29.9}, {"member": "2 Ta for Ti", "note": "By formal charges, its ions' shifts give a polarisation in µC/cm² of 10.4 in r²SCAN+rVV10, 10.2 in PBEsol and 11.1 in the LDA. Its own record lists a doubt.", "r²SCAN+rVV10": 26.2, "PBEsol": 24.0, "LDA": 28.5}, {"member": "2 interstitial H", "note": "By formal charges, its ions' shifts give a polarisation in µC/cm² of 3.4 in r²SCAN+rVV10, 3.2 in PBEsol and 2.1 in the LDA. Its own record lists a doubt.", "r²SCAN+rVV10": 31.9, "PBEsol": 30.4, "LDA": 33.3}], "agreement": {"margin": 0.5, "all methods": {"on_each_member's_sign": {"agree": 4, "disagree": 0}, "on_each_pair's_order": {"agree": 5, "disagree": 0, "too_close_to_tell": 1}}, "PBEsol against r²SCAN+rVV10": {"on_each_member's_sign": {"agree": 4, "disagree": 0}, "on_each_pair's_order": {"agree": 5, "disagree": 0, "too_close_to_tell": 1}, "mean_difference": -1.55, "mean_absolute_difference_as_percent_of_the_mean_size": 4.8, "mean_absolute_difference_in_changes_between_members_as_percent_of_their_mean_size": 6.9}, "LDA against r²SCAN+rVV10": {"on_each_member's_sign": {"agree": 4, "disagree": 0}, "on_each_pair's_order": {"agree": 5, "disagree": 0, "too_close_to_tell": 1}, "mean_difference": 1.72, "mean_absolute_difference_as_percent_of_the_mean_size": 5.5, "mean_absolute_difference_in_changes_between_members_as_percent_of_their_mean_size": 19.2}}}, {"quantity": "the permittivity between fields of ±1 MV/cm along the most polarisable axis", "methods_and_checks": ["DFT in VASP at 0 K, in small ordered cells, from structures that the learned potential PET-MAD proposed. Each functional has its own relaxations. Of the checks against measurements that bear on such cells, r²SCAN+rVV10 passed none and missed 1, as the members' records say. A doped cell is one arrangement in one shape of cell, either of which can decide the sign of a change."], "members": [{"member": "1 O vacancy", "note": "Its own record lists a doubt.", "r²SCAN+rVV10": 29.5, "PBEsol": 30.0, "LDA": 29.8}, {"member": "2 F for O", "r²SCAN+rVV10": 45.2, "PBEsol": 47.5, "LDA": 39.0}, {"member": "2 Ta for Ti", "note": "Its own record lists a doubt.", "r²SCAN+rVV10": 60.5, "PBEsol": 85.9, "LDA": 48.1}, {"member": "2 interstitial H", "note": "Its own record lists a doubt.", "r²SCAN+rVV10": 34.9, "PBEsol": 36.7, "LDA": 33.8}], "agreement": {"margin": 1.4, "all methods": {"on_each_member's_sign": {"agree": 4, "disagree": 0}, "on_each_pair's_order": {"agree": 6, "disagree": 0}}, "PBEsol against r²SCAN+rVV10": {"on_each_member's_sign": {"agree": 4, "disagree": 0}, "on_each_pair's_order": {"agree": 6, "disagree": 0}, "mean_difference": 7.5, "mean_absolute_difference_as_percent_of_the_mean_size": 17.6, "mean_absolute_difference_in_changes_between_members_as_percent_of_their_mean_size": 72.8}, "LDA against r²SCAN+rVV10": {"on_each_member's_sign": {"agree": 4, "disagree": 0}, "on_each_pair's_order": {"agree": 6, "disagree": 0}, "mean_difference": -4.85, "mean_absolute_difference_as_percent_of_the_mean_size": 11.8, "mean_absolute_difference_in_changes_between_members_as_percent_of_their_mean_size": 41.8}}}, {"quantity": "the gap, in eV", "methods_and_checks": ["DFT in VASP at 0 K, in small ordered cells, from structures that the learned potential PET-MAD proposed. Each functional has its own relaxations, but for the hybrids and any G₀W₀, which are on the r²SCAN+rVV10 structures. Of the checks against measurements that bear on such cells, HSE06 passed 1 and missed none, as the members' records say. A doped cell is one arrangement in one shape of cell, either of which can decide the sign of a change."], "members": [{"member": "1 O vacancy", "note": "Its own record lists a doubt.", "r²SCAN+rVV10": 2.94, "PBEsol": 2.59, "LDA": 2.55, "HSE06": 4.14, "dielectric-dependent hybrid": 4.25}, {"member": "2 F for O", "r²SCAN+rVV10": 2.45, "PBEsol": 2.06, "LDA": 2.04, "HSE06": 3.63, "dielectric-dependent hybrid": 3.74}, {"member": "2 Ta for Ti", "note": "Its own record lists a doubt.", "r²SCAN+rVV10": 2.56, "PBEsol": 2.14, "LDA": 2.19, "HSE06": 3.68, "dielectric-dependent hybrid": 3.79}, {"member": "2 interstitial H", "note": "Its own record lists a doubt.", "r²SCAN+rVV10": 2.49, "PBEsol": 2.11, "LDA": 2.13, "HSE06": 3.68, "dielectric-dependent hybrid": 3.73}], "agreement": {"margin": 0.02, "all methods": {"on_each_member's_sign": {"agree": 4, "disagree": 0}, "on_each_pair's_order": {"agree": 4, "disagree": 0, "too_close_to_tell": 2}}, "PBEsol against r²SCAN+rVV10": {"on_each_member's_sign": {"agree": 4, "disagree": 0}, "on_each_pair's_order": {"agree": 6, "disagree": 0}, "mean_difference": -0.385, "mean_absolute_difference_as_percent_of_the_mean_size": 14.8, "mean_absolute_difference_in_changes_between_members_as_percent_of_their_mean_size": 14.3}, "LDA against r²SCAN+rVV10": {"on_each_member's_sign": {"agree": 4, "disagree": 0}, "on_each_pair's_order": {"agree": 6, "disagree": 0}, "mean_difference": -0.383, "mean_absolute_difference_as_percent_of_the_mean_size": 14.7, "mean_absolute_difference_in_changes_between_members_as_percent_of_their_mean_size": 11.0}, "HSE06 against r²SCAN+rVV10": {"on_each_member's_sign": {"agree": 4, "disagree": 0}, "on_each_pair's_order": {"agree": 5, "disagree": 0, "too_close_to_tell": 1}, "mean_difference": 1.17, "mean_absolute_difference_as_percent_of_the_mean_size": 44.9, "mean_absolute_difference_in_changes_between_members_as_percent_of_their_mean_size": 16.2}, "dielectric-dependent hybrid against r²SCAN+rVV10": {"on_each_member's_sign": {"agree": 4, "disagree": 0}, "on_each_pair's_order": {"agree": 5, "disagree": 0, "too_close_to_tell": 1}, "mean_difference": 1.27, "mean_absolute_difference_as_percent_of_the_mean_size": 48.6, "mean_absolute_difference_in_changes_between_members_as_percent_of_their_mean_size": 18.8}}}]}